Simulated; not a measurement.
{"formula": "Mg6ZrS8", "space_group": "Fm-3m", "property": "refractive index and optical absorption", "method": {"name": "r²SCAN by independent particles, moved to HSE06's gap, without excitons, local fields, phonons or spin–orbit coupling", "program": "dft", "known_error": "In our tests on 54 crystals with direct gaps over 1.2 eV, it missed the refractive index measured below the gap by 3% on average, while Abbe numbers were about a quarter too high, and absorption near the edge was often only half the measured."}, "notes": ["The onsets share the error of HSE06's gap. In our tests on 150 semiconductors to which it gave 1 to 4 eV, HSE06 missed the measured gap by 0.3 eV on average, and was up to about 1 eV too narrow in ionic ones.", "The remaining notes are on the crystal's structure and ground state.", "The gap in r²SCAN is typically 20 to 30% too narrow, by our tests."], "structure": {"cell": {"a": 10.441}, "sites": [["Mg", "24d", 0, 0.25, 0.25], ["Zr", "4a", 0, 0, 0], ["S", "8c", 0.25, 0.25, 0.25], ["S", "24e", 0.2457, 0, 0]], "relaxed_in": "r²SCAN", "starting_structure": "a calculated one, made by putting other elements into a structure from the Materials Project or the Crystallography Open Database and relaxing it with the learned potential PET-OMat"}, "values": {"refractive_index_at_long_wavelengths": 2.34, "electronic_permittivity": 5.47, "refractive_index_at_589_nm": 2.46, "abbe_number": 12, "onset_of_direct_absorption_at_1_per_μm_eV": 3.05, "onset_above_band_gap_eV": 0.04, "onset_of_direct_absorption_at_10_per_μm_eV": 3.32, "direct_absorption_at_589_nm_per_μm": 0, "efficiency_of_an_ideal_solar_cell_0.5_μm_thick_by_direct_absorption_percent": 3.9}, "ground_state": {"method": "r²SCAN", "program": "dft", "energy_above_hull_meV_per_atom": 17, "magnetic_order": "none"}, "notes_on_the_results": {"notes": ["Every transition is moved up by 0.59 eV, which makes the least direct gap 3.04 eV, as in HSE06. The band gap in HSE06 is 3.00 eV, and without phonons nothing is absorbed between the two.", "The transition across r²SCAN's least direct gap, at Γ, is weak: its Kane energy 2|p|²/m is 0.66 eV, as a mean over polarisations. Several states lie at each end, and the Kane energy is summed over those at one end. The first transition at that point whose mean Kane energy is 1 eV or more lies 1.36 eV higher.", "Up to 10 eV, the mean ε₂, smoothed, has peaks of 4.1 at 3.6 eV, 4.2 at 5.0 eV and 13 at 7.5 eV.", "Sunlight (AM1.5G) offers 1.8 mA/cm² above the band gap of 3.00 eV, of which a film 500 nm thick on a mirror, with no reflection at its front, absorbs 1.6. With only the radiative loss of a perfect absorber with that gap, a film's efficiency would be 3.9%."]}, "run_times": {"this_property": ["HSE06 single point with band energies (15 atoms, 3×3×3 k-mesh, bands at 3 k-points): 21 s on 16 vCPUs (AMD EPYC).", "r²SCAN single point with independent-particle optics, 2 runs (15 atoms, 4×4×4 k-mesh): 9 s (1 k-point for the optics, 29 empty bands) and 74 s (61 empty bands) on 4 vCPUs (AMD EPYC).", "Together these used 11 vCPU-minutes."]}}